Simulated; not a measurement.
{"formula": "Rb4U3NbO12", "space_group": "Im-3m", "property": "refractive index and optical absorption", "method": {"name": "r²SCAN+U by independent particles, moved to HSE06's gap, without excitons, local fields, phonons or spin–orbit coupling", "program": "dft", "known_error": "We have no test on magnets, and in our tests on 54 other crystals with direct gaps over 1.2 eV, it missed the refractive index measured below the gap by 3% on average."}, "notes": ["In a magnet one shift for all transitions is crude, and those within an ion's own shell, which colour many such crystals, are missing. With uranium, spin–orbit coupling could lower the edge by anything from almost nothing to about 1.2 eV, and no value from this spectrum is corrected for that. If p, d or f levels of uranium form a band edge, spin–orbit coupling mixes them, which can brighten a weak or forbidden transition, though not one that parity forbids. r²SCAN+U misplaces the f levels of uranium, so the transitions from or to them are unreliable.", "Spin–orbit coupling, which is left out, splits a partly filled f shell, and may change the gap and this spectrum markedly.", "The onsets share the error of HSE06's gap. We have no test on such magnets, and in our tests on four magnetic dioxides of actinides HSE06 missed the measured gap by 0.3 eV on average.", "The remaining notes are on the crystal's structure and ground state.", "The ground state's moments on uranium are the spins alone, without the orbital moments that spin–orbit coupling brings. The real moments on uranium, and their order, may be quite different, or they may vanish.", "In our tests on UO₂, CeO₂ and CeF₃, the gap in r²SCAN+U was about 1 to 3 eV too narrow (against the measured gaps in Chen and Kaltsoyannis, J. Phys. Chem. C 126, 11426, 2022; Lukens et al., Chemical Science, 2023; and Itoh et al., Journal of Luminescence, 2009).", "With spin–orbit coupling a gap in r²SCAN+U is usually too narrow, so it needn't be nearer the real one than the gap without.", "r²SCAN+U can choose the wrong magnetic order, or give one to a crystal that really has none."], "caution": "The crystal's structure or ground state is in some doubt; see the notes after the results.", "structure": {"cell": {"a": 8.527}, "sites": [["Rb", "8c", 0.25, 0.25, 0.25], ["U", "6b", 0, 0.5, 0.5], ["Nb", "2a", 0, 0, 0], ["O", "12d", 0.25, 0, 0.5], ["O", "12e", 0.2389, 0, 0]], "relaxed_in": "r²SCAN+U (U = 1 eV on uranium)", "starting_structure": "a calculated one from the Alexandria database"}, "values": {"refractive_index_at_long_wavelengths": 2.1, "electronic_permittivity": 4.4, "refractive_index_at_589_nm": 2.16, "abbe_number": 23, "onset_of_direct_absorption_at_1_per_μm_eV": 4.6, "onset_above_band_gap_eV": 0.96, "onset_of_direct_absorption_at_10_per_μm_eV": 4.67, "direct_absorption_at_589_nm_per_μm": 0, "efficiency_of_an_ideal_solar_cell_0.5_μm_thick_by_direct_absorption_percent": 0.1}, "ground_state": {"method": "r²SCAN+U", "program": "dft", "energy_above_hull_meV_per_atom": 27, "magnetic_order": "antiferromagnetic"}, "notes_on_the_results": {"notes": ["Every transition is moved up by 1.16 eV, which makes the least direct gap 3.64 eV, as in HSE06. That is also its band gap. The calculated cell, of 40 atoms, is nearly 8 copies of a smaller one, whose bands it folds together, so the least direct gap here may be an indirect gap of that smaller cell.", "The transition across r²SCAN+U's least direct gap is forbidden or nearly so: its Kane energy 2|p|²/m is under 0.01 eV. The first transition at that point whose mean Kane energy is 1 eV or more lies 1.38 eV higher.", "Direct absorption that is under 1 per μm, but can still matter in a thick piece, begins at the least direct gap of 3.64 eV.", "Up to 11 eV, the mean ε₂, smoothed by 0.1 eV, has peaks of 6.8 at 5.2 eV, 4.6 at 6.5 eV and 3.9 at 10.2 eV.", "The remaining notes are on the crystal's structure and ground state.", "The ground state's band edges weren't searched for again with spin–orbit coupling, so its gap with that may be too wide."]}, "run_times": {"this_property": ["HSE06 single point with band energies, 2 runs (40 atoms, 3×3×3 k-mesh, bands at 4 k-points, spin-polarised): 7.8 to 11 min each on 32 vCPUs (Intel Xeon).", "PBEsol+U single point, 2 runs (40 atoms, 4 k-points, spin-polarised): 36 to 63 s each on 4 vCPUs (Intel Xeon).", "PBEsol+U search for the lowest filling of the orbitals (40 atoms, 4 k-points, spin-polarised, light settings): 98 s on 4 vCPUs (Intel Xeon).", "r²SCAN+U single point with independent-particle optics, 2 runs (40 atoms, 54 k-points, spin-polarised): 43 s (1 k-point for the optics, 141 empty bands) and 19 min (210 empty bands, k·p interpolation between the k-points) on 16 vCPUs (Intel Xeon).", "Together these used 16 vCPU-hours."]}}